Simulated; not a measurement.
{"formula": "Ti4SiC2Sb", "space_group": "P-6m2", "property": "relaxed structure and formation energy", "method": {"name": "r²SCAN", "program": "dft", "known_error": "On alloys and other crystals with few anions or none in our tests, it missed measured formation enthalpies by 0.05 eV per atom and volumes by 1.5% on average. Its competing phases and elements may have used any of our builds. Put on one zero, their energies agreed within 0.13 meV per atom in nine of ten, but about one magnetic run in fifty ended in another state."}, "notes": ["A learned potential took the relaxation's first steps, and DFT finished it. No distortion of lower symmetry was looked for, except any that an order of spins or orbitals brings, so the crystal may be unstable against one.", "The values with spin–orbit coupling rest on a further run, with no atom moved. All the others leave it out.", "The hull is built from a list of measured and predicted phases of these elements, in the same method. Most of those were relaxed by a learned potential and then loosely by DFT, which in a few left the potential's cell as it was.", "In our tests the cohesive energies of 22 transition metals missed by 0.4 eV per atom on average, and a compound carries its elements' errors in proportion.", "The states at the Fermi level are averaged over about 0.1 eV.", "A label such as Ti1 counts that element's sites, in the structure's order.", "Our list of phases has no other structure of this formula, so none was compared."], "values": {"formation_energy_eV_per_atom": -0.79, "energy_above_hull_meV_per_atom": 49, "cohesive_energy_eV_per_atom": 5.94, "band_gap_eV": 0.0, "states_at_fermi_level_per_eV_per_atom": 0.47, "unenhanced_sommerfeld_coefficient_mJ_per_K2_per_mol_of_atoms": 1.11, "density_g_per_cm3": 5.46, "volume_Å3_per_atom": 13.88, "magnetic_order": "none", "formation_energy_with_spin_orbit_eV_per_atom": -0.79, "band_gap_with_spin_orbit_eV": 0.0, "states_at_fermi_level_with_spin_orbit_per_eV_per_atom": 0.47, "dimensions_of_bonding": 3, "is_polar": false, "nearest_neighbours_Å": {"Ti–C": 2.13, "Ti–Si": 2.69, "Ti–Sb": 2.88}, "neighbours": {"Ti1": "3 C at 2.13 Å, 3 Sb at 2.88 Å and 9 Ti (3 at 2.91 and 6 at 3.14 Å)", "Ti2": "3 C at 2.15 Å, 3 Si at 2.69 Å and 9 Ti (3 at 2.91 and 6 at 3.14 Å)", "Si": "6 Ti at 2.69 Å [distorted trigonal prism]", "C": "6 Ti (3 at 2.13 and 3 at 2.15 Å) [CTi₆ octahedron, angles 86 to 95°]", "Sb": "6 Ti at 2.88 Å and 6 Sb at 3.14 Å [anticuboctahedron]"}, "shortest_distances_of_other_pairs_Å": {"Si–Si": 3.14}, "lowest_mixture_of_other_formulas": [{"formula": "Ti3SiC2", "space_group": "P6_3/mmc", "share_of_atoms": 0.5, "formation_energy_eV_per_atom": -0.928, "structure_is_from": "the Materials Project"}, {"formula": "Ti3C2Sb", "space_group": "P6_3/mmc", "share_of_atoms": 0.25, "formation_energy_eV_per_atom": -0.852, "structure_is_from": "OQMD"}, {"formula": "Ti5Si2Sb2", "space_group": "Cmce", "share_of_atoms": 0.188, "formation_energy_eV_per_atom": -0.728, "structure_is_from": "Alexandria"}, {"formula": "TiSb2", "space_group": "I4/mcm", "share_of_atoms": 0.062, "formation_energy_eV_per_atom": -0.417, "structure_is_from": "the Materials Project"}], "energy_above_that_mixture_meV_per_atom": 49}, "structure": {"cell": {"a": 3.141, "c": 12.996}, "sites": [["Ti", "2g", 0, 0, 0.3276], ["Ti", "2h", "1/3", "2/3", 0.1528], ["Si", "1a", 0, 0, 0], ["C", "2i", "2/3", "1/3", 0.2419], ["Sb", "1d", "1/3", "2/3", 0.5]], "relaxed_in": "r²SCAN", "before_relaxation": {"source": "a calculated one from the Open Quantum Materials Database", "space_group": "P-6m2", "cell": {"a": 3.139, "c": 13.089}, "sites": [["Ti", "2g", 0, 0, 0.3272], ["Ti", "2h", "1/3", "2/3", 0.1524], ["Si", "1a", 0, 0, 0], ["C", "2i", "2/3", "1/3", 0.2414], ["Sb", "1d", "1/3", "2/3", 0.5]]}}, "notes_on_the_results": {"notes": ["Through its 3 C, each Ti shares edges with 3 Ti, and corners with 9 Ti (Ti–C–Ti 94 to 179°). That count leaves out Si and Sb.", "The formation energy is relative to ω-Ti (lower in r²SCAN than its usual form), diamond Si, graphite and rhombohedral Sb.", "No lower state came from starting with parallel spins."]}, "run_times": {"relaxation_and_ground_state": ["The learned potential PET-MAD, first guess at the structure, which DFT may not use (8 atoms): 15 s on 4 vCPUs (AMD EPYC).", "r²SCAN single point, 5 runs (8 atoms): from 7 s (363 k-points, light settings) to 18 s (1,024 k-points) on 4 vCPUs (AMD EPYC), summing to 58 s.", "r²SCAN relaxation (8 atoms, 432 k-points, 5 steps): 17 s on 4 vCPUs (AMD EPYC).", "r²SCAN relaxation (8 atoms, 1,024 k-points, 5 steps): 10 s on 16 vCPUs (AMD EPYC).", "r²SCAN single point with band energies (8 atoms, 441 k-points, bands at 164 k-points): 20 s on 4 vCPUs (AMD EPYC).", "r²SCAN single point with density of states (8 atoms, 243 k-points, 1,944-point k-mesh for the density of states): 17 s on 4 vCPUs (AMD EPYC).", "r²SCAN+SOC single point with density of states (8 atoms, 243 k-points, 1,944-point k-mesh for the density of states): 22 s on 16 vCPUs (AMD EPYC).", "Together these used 17 vCPU-minutes."]}}